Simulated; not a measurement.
{"formula": "LiSr3BiO6", "space_group": "C2/c", "property": "orbital make-up of the electronic states", "method": {"name": "r²SCAN, with Löwdin's projections of the states", "program": "our DFT code", "known_error": "In our tests on 61 crystals, our DFT code and VASP agreed within 0.05 eV on a centre and 1 point on a share nine times in ten, but another choice of orbitals often changes a share by 10 to 60% of itself, and typically moves a centre by 0.1 eV, or by 0.3 for an early metal's d and 0.7 for a metal's p."}, "notes": ["Our DFT code projects the states on free atoms' orbitals, made orthogonal by Löwdin's method, and our own script averages over energy, so counts and shares are approximate.", "A shell's centre is the mean energy of the middle 80% of its filled states, over all its element's atoms, and its marks are the means around their 10% and 90% points. Its count includes its share of the bonds, so a formally empty shell has one too.", "What a shell has below the lowest energy that is counted, as in the 2s bands of N, O and F, is left out, so its count can be short.", "Energies are from the valence-band top, and states are counted down to −12 eV, or −17 for Bi 6s. A shell may have gaps between its marks, so its centre is a mean and needn't be a level. Weight in a distant band can pull a mark far out, and the centre too.", "The shares of the highest filled and the lowest empty state are means over any states that are degenerate with them. Those within 0.3 eV can differ, since a flatter band nearby can outweigh that state.", "The rest of the states lies in shells that aren't named, such as most elements' outer s, or in no orbital, as between the atoms. Most metals' empty p shells aren't projected on, so their neighbours' counts and shares take in part of that weight.", "The empty d shell of Sr is projected on for the shares, and not for the counts.", "The d shell of Sr is wide enough to take in part of the neighbours' states, so its weight in the filled states can be too high.", "These states are calculated without spin–orbit coupling, which would split Bi 6p.", "The remaining notes are on the crystal's structure and ground state.", "The gap in r²SCAN is typically 20 to 30% too narrow, by our tests."], "values": {"filled_shells": {"Bi 6s": {"electrons_per_atom": 0.9, "centre_eV": -8.04, "lower_mark_eV": -9.0, "upper_mark_eV": -8.0}, "Bi 6p": {"electrons_per_atom": 1.1, "centre_eV": -3.38, "lower_mark_eV": -3.5, "upper_mark_eV": -3.1}, "O 2p": {"electrons_per_atom": 5.2, "centre_eV": -1.3, "lower_mark_eV": -3.3, "upper_mark_eV": -0.3}}, "shares_within_0.3_eV_of_the_valence_band_top_percent": {"O 2p": 96, "Sr 4d": 2, "the rest": 2}, "shares_within_0.3_eV_of_the_conduction_band_bottom_percent": {"O 2p": 39, "Bi 6s": 23, "Sr 4d": 6, "the rest": 32}, "shares_of_the_highest_filled_state_percent": {"O 2p": 98, "Sr 4d": 1, "the rest": 2}, "shares_of_the_lowest_empty_state_percent": {"O 2p": 34, "Bi 6s": 21, "Sr 4d": 6, "the rest": 39}}, "structure": {"cell": {"a": 9.538, "b": 9.969, "c": 6.882, "beta": 93.45}, "sites": [["Li", "4e", 0, 0.7302, 0.25], ["Sr", "4e", 0, 0.0993, 0.25], ["Sr", "8f", 0.1768, 0.4245, 0.3969], ["Bi", "4c", 0.25, 0.25, 0], ["O", "8f", 0.0623, 0.3537, 0.0424], ["O", "8f", 0.1337, 0.0768, 0.9252], ["O", "8f", 0.2326, 0.3118, 0.7083]], "relaxed_in": "r²SCAN", "starting_structure": "a calculated one from the Materials Project"}, "ground_state": {"method": "r²SCAN", "program": "our DFT code", "energy_above_hull_meV_per_atom": 0, "magnetic_order": "none"}, "notes_on_the_results": {"notes": ["The remaining notes are on the crystal's structure and ground state.", "The crystal's relaxation began in space group Cc with 22 atoms in the primitive cell, and ended within 0.03 Å of the higher symmetry of space group C2/c."]}, "run_times": {"this_property": ["Our DFT code, r²SCAN single point with density of states, 2 runs (22 atoms, 4×4×4 k-mesh, 8×8×8 k-mesh for the density of states): 2.5 to 3.2 min each on 16 vCPUs (Intel Xeon).", "Of these, the runs added for the analysis of the shells (methods run: r²SCAN) used 51 vCPU-minutes.", "Of these, the runs added for the analysis of the band edges (methods run: r²SCAN) used 39 vCPU-minutes.", "A calculation may also rest on runs that weren't added for it."]}}